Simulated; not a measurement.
{"material": "amorphous Si₀.₉P₀.₁O₁.₇₆N₀.₂ on GaN", "family": "amorphous insulators on GaN and silicon carbide", "design": {"channel": "GaN", "host": "Si", "guest": "P", "share": 0.1, "nitrogen": 0.1}, "what": "one periodic stack of amorphous Si₀.₉P₀.₁O₁.₇₆N₀.₂ and GaN(0001), with two interfaces", "formula": "Ga120H18N128O81P4Si37", "method": "Quenched from the melt with the learned potential PET-MAD, and partly relaxed in r²SCAN with the channel's inner planes held. The barriers use this stack's line-up, HSE06 edges for the channel, and dielectric-dependent PBE0 edges for the vibrating glass. The channel is two mirrored halves, whose backs are capped with hydrogen and face each other across a gap.", "check_against_measurements": {"summary": "Barriers for holes were compared with 18 photoemission values from three groups, mostly of simple oxides on GaN. A change of insulator within one group's values was 0.63 eV off, against 1.03 eV for predicting no change, but among the metal oxides alone it was hardly better than predicting no change. Barriers for electrons failed the same check (1.6 eV off, no better than no change), and oxynitrides, the interface's own dipole and the other properties are unchecked.", "properties": {"barrier for holes": {"bar": "missed, with an error in a change of 0.63 eV, where 0.5 was allowed and predicting no change gives 1.03", "least_change_taken_as_resolved": "0.65 eV"}}, "failed": {"barrier for electrons": "an error in a change of 1.63 eV, against a bar of 0.50 and 1.60 for predicting no change"}}, "known_limit": "Against 12 measured cases on GaN and SiC, ten of this method's conduction edges were within about 0.8 eV, as often high as low. MgO's was about 3 eV too low, and that of an oxide of Al and Ti 1.5 eV too high. So a change in the barrier for electrons between insulators was no better than predicting none.", "caveats": ["By our own rule, a cell is partly crystallised if its cations' strongest Bragg peak is over half a perfect crystal's. Glassy ones have 0.15 to 0.4 of it, and some lie between.", "The hybrid's gaps of these glasses can miss those of real films by about 2 eV either way. Silica's is 9.9 eV against a measured 8.9 (Afanas'ev and Stesmans, 2000), and MgO's barriers on GaN are 2.3 eV for holes and 0.1 for electrons, against a measured 1.2 and 2.8 (Supardan and colleagues, 2019)."], "against_photoemission": "This very pair wasn't compared. In the check's SiO₂ on GaN, the barrier for holes is within 0.1 eV of the median of 2 series of measurements (whose values span 1.2 eV). Nitrogen moves the valence edge, and this design may miss by another amount.", "quench_ps": 13.8, "partly_crystallised": false, "strongest_bragg_peak_of_the_cations": 0.199, "barriers_ev": {"electrons": 3.674, "holes": 1.664}, "r2scan_gap_at_one_k_point_ev": 0.993, "largest_force_left_ev_angstrom": 0.047, "structure_from_learned_potential": {"lattice_angstrom": [[9.567, 5.524, 0.0], [-9.567, 5.524, 0.0], [0.0, 0.0, 46.828]], "sites_fractional": [["Ga", 0.0131, 0.5013, 0.6005], ["Ga", 0.1655, 0.8329, 0.5974], ["Ga", 0.9991, 0.9971, 0.5983], ["Ga", 0.1788, 0.3364, 0.6017], ["Ga", 0.3461, 0.6736, 0.5985], ["Ga", 0.3349, 0.1659, 0.5988], ["Ga", 0.504, 0.5017, 0.5984], ["Ga", 0.6528, 0.8252, 0.5977], ["Ga", 0.5047, 0.0093, 0.5981], ["Ga", 0.6703, 0.3359, 0.5959], ["Ga", 0.8368, 0.6711, 0.6024], ["Ga", 0.8332, 0.1674, 0.5993], ["N", 0.1756, 0.6691, 0.5855], ["N", 0.3346, 0.0008, 0.5855], ["N", 0.1666, 0.1655, 0.5859], ["N", 0.3384, 0.5036, 0.5853], ["N", 0.5014, 0.844, 0.5836], ["N", 0.502, 0.3356, 0.5844], ["N", 0.669, 0.6675, 0.586], ["N", 0.8265, 0.9955, 0.587], ["N", 0.6715, 0.1702, 0.5832], ["N", 0.8435, 0.5067, 0.5876], ["N", 0.9969, 0.8303, 0.5845], ["N", 0.0064, 0.3297, 0.5869], ["Ga", 0.168, 0.6668, 0.5438], ["Ga", 0.3336, 0.0003, 0.5436], ["Ga", 0.1667, 0.167, 0.5442], ["Ga", 0.3334, 0.4999, 0.5437], ["Ga", 0.4998, 0.8348, 0.5427], ["Ga", 0.4997, 0.3334, 0.5431], ["Ga", 0.6675, 0.6665, 0.5438], ["Ga", 0.8323, 0.9997, 0.5442], ["Ga", 0.6673, 0.1665, 0.5427], ["Ga", 0.8361, 0.5024, 0.5446], ["Ga", 0.9988, 0.8324, 0.5435], ["Ga", 0.0013, 0.3327, 0.5446], ["N", 0.0, 0.5, 0.53], ["N", 0.1667, 0.8333, 0.53], ["N", 0.0, 0.0, 0.53], ["N", 0.1667, 0.3333, 0.53], ["N", 0.3333, 0.6667, 0.53], ["N", 0.3333, 0.1667, 0.53], ["N", 0.5, 0.5, 0.53], ["N", 0.6667, 0.8333, 0.53], ["N", 0.5, 0.0, 0.53], ["N", 0.6667, 0.3333, 0.53], ["N", 0.8333, 0.6667, 0.53], ["N", 0.8333, 0.1667, 0.53], ["Ga", 0.0, 0.5, 0.4882], ["Ga", 0.1667, 0.8333, 0.4882], ["Ga", 0.0, 0.0, 0.4882], ["Ga", 0.1667, 0.3333, 0.4882], ["Ga", 0.3333, 0.6667, 0.4882], ["Ga", 0.3333, 0.1667, 0.4882], ["Ga", 0.5, 0.5, 0.4882], ["Ga", 0.6667, 0.8333, 0.4882], ["Ga", 0.5, 0.0, 0.4882], ["Ga", 0.6667, 0.3333, 0.4882], ["Ga", 0.8333, 0.6667, 0.4882], ["Ga", 0.8333, 0.1667, 0.4882], ["N", 0.1667, 0.6667, 0.4746], ["N", 0.3333, 1.0, 0.4746], ["N", 0.1667, 0.1667, 0.4746], ["N", 0.3333, 0.5, 0.4746], ["N", 0.5, 0.8333, 0.4746], ["N", 0.5, 0.3333, 0.4746], ["N", 0.6667, 0.6667, 0.4746], ["N", 0.8333, 1.0, 0.4746], ["N", 0.6667, 0.1667, 0.4746], ["N", 0.8333, 0.5, 0.4746], ["N", 0.0, 0.8333, 0.4746], ["N", 1.0, 0.3333, 0.4746], ["Ga", 0.1667, 0.6667, 0.4328], ["Ga", 0.3333, 1.0, 0.4328], ["Ga", 0.1667, 0.1667, 0.4328], ["Ga", 0.3333, 0.5, 0.4328], ["Ga", 0.5, 0.8333, 0.4328], ["Ga", 0.5, 0.3333, 0.4328], ["Ga", 0.6667, 0.6667, 0.4328], ["Ga", 0.8333, 1.0, 0.4328], ["Ga", 0.6667, 0.1667, 0.4328], ["Ga", 0.8333, 0.5, 0.4328], ["Ga", 0.0, 0.8333, 0.4328], ["Ga", 1.0, 0.3333, 0.4328], ["N", 0.0, 0.5, 0.4191], ["N", 0.1667, 0.8333, 0.4191], ["N", 0.0, 0.0, 0.4191], ["N", 0.1667, 0.3333, 0.4191], ["N", 0.3333, 0.6667, 0.4191], ["N", 0.3333, 0.1667, 0.4191], ["N", 0.5, 0.5, 0.4191], ["N", 0.6667, 0.8333, 0.4191], ["N", 0.5, 0.0, 0.4191], ["N", 0.6667, 0.3333, 0.4191], ["N", 0.8333, 0.6667, 0.4191], ["N", 0.8333, 0.1667, 0.4191], ["Ga", 0.0, 0.5, 0.3773], ["Ga", 0.1667, 0.8333, 0.3773], ["Ga", 0.0, 0.0, 0.3773], ["Ga", 0.1667, 0.3333, 0.3773], ["Ga", 0.3333, 0.6667, 0.3773], ["Ga", 0.3333, 0.1667, 0.3773], ["Ga", 0.5, 0.5, 0.3773], ["Ga", 0.6667, 0.8333, 0.3773], ["Ga", 0.5, 0.0, 0.3773], ["Ga", 0.6667, 0.3333, 0.3773], ["Ga", 0.8333, 0.6667, 0.3773], ["Ga", 0.8333, 0.1667, 0.3773], ["N", 0.1667, 0.6667, 0.3636], ["N", 0.3333, 1.0, 0.3636], ["N", 0.1667, 0.1667, 0.3636], ["N", 0.3333, 0.5, 0.3636], ["N", 0.5, 0.8333, 0.3636], ["N", 0.5, 0.3333, 0.3636], ["N", 0.6667, 0.6667, 0.3636], ["N", 0.8333, 1.0, 0.3636], ["N", 0.6667, 0.1667, 0.3636], ["N", 0.8333, 0.5, 0.3636], ["N", 0.0, 0.8333, 0.3636], ["N", 1.0, 0.3333, 0.3636], ["H", 0.3333, 1.0, 0.3419], ["H", 0.1667, 0.1667, 0.3419], ["H", 0.3333, 0.5, 0.3419], ["H", 0.5, 0.8333, 0.3419], ["H", 0.6667, 0.6667, 0.3419], ["H", 0.6667, 0.1667, 0.3419], ["H", 0.8333, 0.5, 0.3419], ["H", 0.0, 0.8333, 0.3419], ["H", 1.0, 0.3333, 0.3419], ["Ga", 0.0074, 0.4866, 0.0007], ["Ga", 0.1669, 0.8282, 0.9998], ["Ga", 0.0006, 0.992, 0.9988], ["Ga", 0.1702, 0.3303, 0.9955], ["Ga", 0.3333, 0.6728, 0.0008], ["Ga", 0.3383, 0.1781, 0.9967], ["Ga", 0.5076, 0.5025, 0.0004], ["Ga", 0.6653, 0.8279, 0.0007], ["Ga", 0.4997, 0.9916, 0.9977], ["Ga", 0.6477, 0.3196, 0.0016], ["Ga", 0.8311, 0.6609, 0.9994], ["Ga", 0.8251, 0.1585, 0.007], ["N", 0.1599, 0.6593, 0.0145], ["N", 0.3346, 0.0023, 0.0103], ["N", 0.1625, 0.1608, 0.0128], ["N", 0.3346, 0.5012, 0.0106], ["N", 0.5021, 0.8314, 0.0153], ["N", 0.4927, 0.3345, 0.0167], ["N", 0.6712, 0.6669, 0.0147], ["N", 0.835, 0.9958, 0.0131], ["N", 0.6612, 0.1624, 0.0151], ["N", 0.8314, 0.4883, 0.0099], ["N", 0.9987, 0.8276, 0.0142], ["N", 0.9974, 0.3199, 0.015], ["Ga", 0.166, 0.6665, 0.0559], ["Ga", 0.334, 0.0016, 0.0538], ["Ga", 0.1664, 0.1661, 0.0544], ["Ga", 0.3335, 0.4998, 0.0542], ["Ga", 0.5005, 0.8337, 0.0558], ["Ga", 0.4978, 0.333, 0.0567], ["Ga", 0.6672, 0.6665, 0.0557], ["Ga", 0.8342, 0.9977, 0.0558], ["Ga", 0.6644, 0.1659, 0.0565], ["Ga", 0.8332, 0.4988, 0.0544], ["Ga", 1.0, 0.8329, 0.0553], ["Ga", 0.0014, 0.3327, 0.0564], ["N", 0.0, 0.5, 0.0691], ["N", 0.1667, 0.8333, 0.0691], ["N", 0.0, 0.0, 0.0691], ["N", 0.1667, 0.3333, 0.0691], ["N", 0.3333, 0.6667, 0.0691], ["N", 0.3333, 0.1667, 0.0691], ["N", 0.5, 0.5, 0.0691], ["N", 0.6667, 0.8333, 0.0691], ["N", 0.5, 0.0, 0.0691], ["N", 0.6667, 0.3333, 0.0691], ["N", 0.8333, 0.6667, 0.0691], ["N", 0.8333, 0.1667, 0.0691], ["Ga", 0.0, 0.5, 0.1109], ["Ga", 0.1667, 0.8333, 0.1109], ["Ga", 0.0, 0.0, 0.1109], ["Ga", 0.1667, 0.3333, 0.1109], ["Ga", 0.3333, 0.6667, 0.1109], ["Ga", 0.3333, 0.1667, 0.1109], ["Ga", 0.5, 0.5, 0.1109], ["Ga", 0.6667, 0.8333, 0.1109], ["Ga", 0.5, 0.0, 0.1109], ["Ga", 0.6667, 0.3333, 0.1109], ["Ga", 0.8333, 0.6667, 0.1109], ["Ga", 0.8333, 0.1667, 0.1109], ["N", 0.1667, 0.6667, 0.1246], ["N", 0.3333, 1.0, 0.1246], ["N", 0.1667, 0.1667, 0.1246], ["N", 0.3333, 0.5, 0.1246], ["N", 0.5, 0.8333, 0.1246], ["N", 0.5, 0.3333, 0.1246], ["N", 0.6667, 0.6667, 0.1246], ["N", 0.8333, 1.0, 0.1246], ["N", 0.6667, 0.1667, 0.1246], ["N", 0.8333, 0.5, 0.1246], ["N", 0.0, 0.8333, 0.1246], ["N", 1.0, 0.3333, 0.1246], ["Ga", 0.1667, 0.6667, 0.1664], ["Ga", 0.3333, 1.0, 0.1664], ["Ga", 0.1667, 0.1667, 0.1664], ["Ga", 0.3333, 0.5, 0.1664], ["Ga", 0.5, 0.8333, 0.1664], ["Ga", 0.5, 0.3333, 0.1664], ["Ga", 0.6667, 0.6667, 0.1664], ["Ga", 0.8333, 1.0, 0.1664], ["Ga", 0.6667, 0.1667, 0.1664], ["Ga", 0.8333, 0.5, 0.1664], ["Ga", 0.0, 0.8333, 0.1664], ["Ga", 1.0, 0.3333, 0.1664], ["N", 0.0, 0.5, 0.1801], ["N", 0.1667, 0.8333, 0.1801], ["N", 0.0, 0.0, 0.1801], ["N", 0.1667, 0.3333, 0.1801], ["N", 0.3333, 0.6667, 0.1801], ["N", 0.3333, 0.1667, 0.1801], ["N", 0.5, 0.5, 0.1801], ["N", 0.6667, 0.8333, 0.1801], ["N", 0.5, 0.0, 0.1801], ["N", 0.6667, 0.3333, 0.1801], ["N", 0.8333, 0.6667, 0.1801], ["N", 0.8333, 0.1667, 0.1801], ["Ga", 0.0, 0.5, 0.2218], ["Ga", 0.1667, 0.8333, 0.2218], ["Ga", 0.0, 0.0, 0.2218], ["Ga", 0.1667, 0.3333, 0.2218], ["Ga", 0.3333, 0.6667, 0.2218], ["Ga", 0.3333, 0.1667, 0.2218], ["Ga", 0.5, 0.5, 0.2218], ["Ga", 0.6667, 0.8333, 0.2218], ["Ga", 0.5, 0.0, 0.2218], ["Ga", 0.6667, 0.3333, 0.2218], ["Ga", 0.8333, 0.6667, 0.2218], ["Ga", 0.8333, 0.1667, 0.2218], ["N", 0.1667, 0.6667, 0.2355], ["N", 0.3333, 1.0, 0.2355], ["N", 0.1667, 0.1667, 0.2355], ["N", 0.3333, 0.5, 0.2355], ["N", 0.5, 0.8333, 0.2355], ["N", 0.5, 0.3333, 0.2355], ["N", 0.6667, 0.6667, 0.2355], ["N", 0.8333, 1.0, 0.2355], ["N", 0.6667, 0.1667, 0.2355], ["N", 0.8333, 0.5, 0.2355], ["N", 0.0, 0.8333, 0.2355], ["N", 1.0, 0.3333, 0.2355], ["H", 0.3333, 1.0, 0.2573], ["H", 0.1667, 0.1667, 0.2573], ["H", 0.3333, 0.5, 0.2573], ["H", 0.5, 0.8333, 0.2573], ["H", 0.6667, 0.6667, 0.2573], ["H", 0.6667, 0.1667, 0.2573], ["H", 0.8333, 0.5, 0.2573], ["H", 0.0, 0.8333, 0.2573], ["H", 1.0, 0.3333, 0.2573], ["O", 0.0972, 0.4282, 0.6915], ["Si", 0.2371, 0.3121, 0.8162], ["Si", 0.1542, 0.9775, 0.6986], ["O", 0.7555, 0.8919, 0.7697], ["O", 0.0531, 0.9864, 0.8694], ["O", 0.1271, 0.3533, 0.8014], ["O", 0.553, 0.8437, 0.6818], ["O", 0.7273, 0.0194, 0.9204], ["O", 0.3369, 0.7952, 0.6486], ["O", 0.2822, 0.8637, 0.9141], ["O", 0.8017, 0.1748, 0.6388], ["O", 0.5666, 0.2137, 0.8848], ["O", 0.5297, 0.1558, 0.8292], ["O", 0.9072, 0.5202, 0.8362], ["N", 0.3542, 0.9043, 0.8132], ["O", 0.3679, 0.2353, 0.7404], ["N", 0.0056, 0.7908, 0.9136], ["O", 0.0226, 0.3263, 0.9168], ["P", 0.9914, 0.8172, 0.9486], ["O", 0.8065, 0.8965, 0.6775], ["Si", 0.2881, 0.3038, 0.9298], ["O", 0.3641, 0.1856, 0.6373], ["O", 0.7245, 0.4882, 0.8767], ["O", 0.0911, 0.5038, 0.6355], ["Si", 0.3887, 0.2126, 0.7743], ["O", 0.1734, 0.6283, 0.8278], ["P", 0.6692, 0.1801, 0.6477], ["Si", 0.3043, 0.2763, 0.7129], ["Si", 0.9414, 0.844, 0.8845], ["O", 0.6028, 0.6416, 0.6765], ["O", 0.2784, 0.4033, 0.7221], ["O", 0.0101, 0.8615, 0.684], ["Si", 0.3193, 0.7415, 0.813], ["Si", 0.6725, 0.4923, 0.7856], ["Si", 0.0493, 0.8368, 0.7545], ["O", 0.6657, 0.6187, 0.771], ["O", 0.2686, 0.9481, 0.6829], ["Si", 0.065, 0.075, 0.7849], ["O", 0.797, 0.4671, 0.7759], ["O", 0.1909, 0.2464, 0.8484], ["O", 0.1774, 0.1341, 0.6988], ["Si", 0.141, 0.4598, 0.9341], ["O", 0.3314, 0.7778, 0.9694], ["N", 0.9293, 0.0877, 0.8037], ["O", 0.2947, 0.6716, 0.781], ["Si", 0.9888, 0.2366, 0.7831], ["O", 0.6702, 0.3079, 0.6344], ["O", 0.5428, 0.4678, 0.6394], ["Si", 0.5848, 0.7786, 0.8455], ["O", 0.8227, 0.8734, 0.8964], ["O", 0.9825, 0.9772, 0.6364], ["O", 0.5234, 0.2403, 0.9688], ["O", 0.1058, 0.4371, 0.9686], ["Si", 0.7487, 0.9698, 0.7993], ["O", 0.1262, 0.8214, 0.6351], ["P", 0.4957, 0.0352, 0.8048], ["O", 0.6288, 0.8947, 0.8704], ["O", 0.5208, 0.3596, 0.7852], ["Si", 0.5608, 0.3704, 0.9468], ["O", 0.437, 0.7265, 0.8309], ["Si", 0.7459, 0.7628, 0.7526], ["Si", 0.7548, 0.3722, 0.692], ["Si", 0.3254, 0.7695, 0.9349], ["O", 0.1941, 0.1976, 0.9042], ["O", 0.8828, 0.7354, 0.8576], ["O", 0.1217, 0.8189, 0.961], ["Si", 0.7669, 0.982, 0.8902], ["O", 0.6834, 0.5326, 0.8222], ["O", 0.3102, 0.0975, 0.8656], ["Si", 0.8088, 0.5745, 0.8492], ["O", 0.2809, 0.4478, 0.9289], ["O", 0.115, 0.6678, 0.6796], ["O", 0.2674, 0.3595, 0.6369], ["O", 0.658, 0.7586, 0.7249], ["Si", 0.1898, 0.1373, 0.8722], ["O", 0.3479, 0.5929, 0.6784], ["Si", 0.9062, 0.8552, 0.659], ["O", 0.7913, 0.3621, 0.7256], ["Si", 0.8702, 0.3979, 0.7561], ["O", 0.6627, 0.2034, 0.6804], ["O", 0.5792, 0.501, 0.965], ["O", 0.3885, 0.4574, 0.8181], ["Si", 0.2092, 0.8117, 0.662], ["O", 0.8291, 0.3342, 0.8903], ["O", 0.054, 0.1727, 0.7587], ["Si", 0.1827, 0.64, 0.7561], ["O", 0.4785, 0.8018, 0.9254], ["P", 0.6725, 0.5634, 0.6626], ["O", 0.5708, 0.6292, 0.8569], ["O", 0.5416, 0.0442, 0.6375], ["Si", 0.2498, 0.5163, 0.7058], ["N", 0.2436, 0.1857, 0.795], ["O", 0.0486, 0.4099, 0.8622], ["O", 0.8868, 0.4269, 0.6713], ["Si", 0.6158, 0.915, 0.944], ["O", 0.5909, 0.0201, 0.9638], ["N", 0.8037, 0.6858, 0.6434], ["Si", 0.051, 0.5071, 0.6684], ["O", 0.6703, 0.8285, 0.9621], ["O", 0.7101, 0.8444, 0.8226], ["Si", 0.4711, 0.1948, 0.8574], ["Si", 0.9478, 0.2948, 0.886], ["O", 0.8601, 0.6883, 0.9599], ["O", 0.4035, 0.3373, 0.6848], ["Si", 0.6604, 0.7932, 0.692], ["Si", 0.7004, 0.3553, 0.896], ["O", 0.2564, 0.2565, 0.9637], ["O", 0.4422, 0.3302, 0.9225], ["O", 0.9948, 0.9532, 0.9578], ["N", 0.6904, 0.4762, 0.6858], ["O", 0.0376, 0.492, 0.7542], ["Si", 0.0563, 0.5527, 0.8508], ["O", 0.2644, 0.6381, 0.7275], ["O", 0.4528, 0.1072, 0.7784], ["O", 0.1545, 0.9478, 0.7321], ["O", 0.0445, 0.9208, 0.7826], ["O", 0.8893, 0.7651, 0.7431], ["Si", 0.5183, 0.4897, 0.8385], ["Si", 0.3796, 0.3251, 0.6509], ["O", 0.6978, 0.3961, 0.9288], ["O", 0.8666, 0.2665, 0.7728], ["N", 0.1683, 0.6193, 0.9249], ["O", 0.1163, 0.7408, 0.7607], ["O", 0.0798, 0.666, 0.8754], ["O", 0.4816, 0.3465, 0.853], ["Si", 0.434, 0.7343, 0.66], ["Si", 0.1264, 0.7316, 0.9068], ["O", 0.8847, 0.1327, 0.8767], ["O", 0.4904, 0.708, 0.6294], ["N", 0.6318, 0.0262, 0.7994]]}, "structure_after_r2scan": {"lattice_angstrom": [[9.567, 5.524, 0.0], [-9.567, 5.524, 0.0], [0.0, 0.0, 46.828]], "sites_fractional": [["Ga", 0.012, 0.5028, 0.6005], ["Ga", 0.1653, 0.834, 0.5978], ["Ga", 0.9983, 0.9979, 0.5986], ["Ga", 0.1776, 0.3373, 0.6016], ["Ga", 0.3452, 0.6741, 0.5989], ["Ga", 0.3344, 0.167, 0.5992], ["Ga", 0.5028, 0.5025, 0.5984], ["Ga", 0.6534, 0.827, 0.5977], ["Ga", 0.5045, 0.0096, 0.5984], ["Ga", 0.6694, 0.3367, 0.5959], ["Ga", 0.8356, 0.6722, 0.6027], ["Ga", 0.833, 0.169, 0.5995], ["N", 0.1752, 0.6705, 0.5856], ["N", 0.3348, 0.0021, 0.5857], ["N", 0.166, 0.166, 0.586], ["N", 0.3379, 0.5046, 0.5852], ["N", 0.5011, 0.8444, 0.5837], ["N", 0.5013, 0.3365, 0.5844], ["N", 0.6681, 0.6684, 0.586], ["N", 0.8264, 0.9974, 0.5869], ["N", 0.6709, 0.1709, 0.5833], ["N", 0.8425, 0.5077, 0.5876], ["N", 0.9963, 0.8312, 0.5847], ["N", 0.0058, 0.3314, 0.5869], ["Ga", 0.1681, 0.6672, 0.544], ["Ga", 0.3338, 0.0005, 0.5439], ["Ga", 0.1666, 0.167, 0.5443], ["Ga", 0.3334, 0.5002, 0.5438], ["Ga", 0.4998, 0.8349, 0.5428], ["Ga", 0.4995, 0.3335, 0.5433], ["Ga", 0.6674, 0.6665, 0.5439], ["Ga", 0.8322, 1.0, 0.5443], ["Ga", 0.6672, 0.1665, 0.5428], ["Ga", 0.8361, 0.5027, 0.5447], ["Ga", 0.9987, 0.8325, 0.5437], ["Ga", 0.0013, 0.3329, 0.5447], ["N", 0.0, 0.5, 0.53], ["N", 0.1667, 0.8333, 0.53], ["N", 0.0, 0.0, 0.53], ["N", 0.1667, 0.3333, 0.53], ["N", 0.3333, 0.6667, 0.53], ["N", 0.3333, 0.1667, 0.53], ["N", 0.5, 0.5, 0.53], ["N", 0.6667, 0.8333, 0.53], ["N", 0.5, 0.0, 0.53], ["N", 0.6667, 0.3333, 0.53], ["N", 0.8333, 0.6667, 0.53], ["N", 0.8333, 0.1667, 0.53], ["Ga", 0.0, 0.5, 0.4882], ["Ga", 0.1667, 0.8333, 0.4882], ["Ga", 0.0, 0.0, 0.4882], ["Ga", 0.1667, 0.3333, 0.4882], ["Ga", 0.3333, 0.6667, 0.4882], ["Ga", 0.3333, 0.1667, 0.4882], ["Ga", 0.5, 0.5, 0.4882], ["Ga", 0.6667, 0.8333, 0.4882], ["Ga", 0.5, 0.0, 0.4882], ["Ga", 0.6667, 0.3333, 0.4882], ["Ga", 0.8333, 0.6667, 0.4882], ["Ga", 0.8333, 0.1667, 0.4882], ["N", 0.1667, 0.6667, 0.4746], ["N", 0.3333, 1.0, 0.4746], ["N", 0.1667, 0.1667, 0.4746], ["N", 0.3333, 0.5, 0.4746], ["N", 0.5, 0.8333, 0.4746], ["N", 0.5, 0.3333, 0.4746], ["N", 0.6667, 0.6667, 0.4746], ["N", 0.8333, 1.0, 0.4746], ["N", 0.6667, 0.1667, 0.4746], ["N", 0.8333, 0.5, 0.4746], ["N", 0.0, 0.8333, 0.4746], ["N", 1.0, 0.3333, 0.4746], ["Ga", 0.1667, 0.6667, 0.4328], ["Ga", 0.3333, 1.0, 0.4328], ["Ga", 0.1667, 0.1667, 0.4328], ["Ga", 0.3333, 0.5, 0.4328], ["Ga", 0.5, 0.8333, 0.4328], ["Ga", 0.5, 0.3333, 0.4328], ["Ga", 0.6667, 0.6667, 0.4328], ["Ga", 0.8333, 1.0, 0.4328], ["Ga", 0.6667, 0.1667, 0.4328], ["Ga", 0.8333, 0.5, 0.4328], ["Ga", 0.0, 0.8333, 0.4328], ["Ga", 1.0, 0.3333, 0.4328], ["N", 0.0, 0.5, 0.4191], ["N", 0.1667, 0.8333, 0.4191], ["N", 0.0, 0.0, 0.4191], ["N", 0.1667, 0.3333, 0.4191], ["N", 0.3333, 0.6667, 0.4191], ["N", 0.3333, 0.1667, 0.4191], ["N", 0.5, 0.5, 0.4191], ["N", 0.6667, 0.8333, 0.4191], ["N", 0.5, 0.0, 0.4191], ["N", 0.6667, 0.3333, 0.4191], ["N", 0.8333, 0.6667, 0.4191], ["N", 0.8333, 0.1667, 0.4191], ["Ga", 0.0, 0.5, 0.3773], ["Ga", 0.1667, 0.8333, 0.3773], ["Ga", 0.0, 0.0, 0.3773], ["Ga", 0.1667, 0.3333, 0.3773], ["Ga", 0.3333, 0.6667, 0.3773], ["Ga", 0.3333, 0.1667, 0.3773], ["Ga", 0.5, 0.5, 0.3773], ["Ga", 0.6667, 0.8333, 0.3773], ["Ga", 0.5, 0.0, 0.3773], ["Ga", 0.6667, 0.3333, 0.3773], ["Ga", 0.8333, 0.6667, 0.3773], ["Ga", 0.8333, 0.1667, 0.3773], ["N", 0.1667, 0.6667, 0.3636], ["N", 0.3333, 1.0, 0.3636], ["N", 0.1667, 0.1667, 0.3636], ["N", 0.3333, 0.5, 0.3636], ["N", 0.5, 0.8333, 0.3636], ["N", 0.5, 0.3333, 0.3636], ["N", 0.6667, 0.6667, 0.3636], ["N", 0.8333, 1.0, 0.3636], ["N", 0.6667, 0.1667, 0.3636], ["N", 0.8333, 0.5, 0.3636], ["N", 0.0, 0.8333, 0.3636], ["N", 1.0, 0.3333, 0.3636], ["H", 0.3333, 1.0, 0.3419], ["H", 0.1667, 0.1667, 0.3419], ["H", 0.3333, 0.5, 0.3419], ["H", 0.5, 0.8333, 0.3419], ["H", 0.6667, 0.6667, 0.3419], ["H", 0.6667, 0.1667, 0.3419], ["H", 0.8333, 0.5, 0.3419], ["H", 0.0, 0.8333, 0.3419], ["H", 1.0, 0.3333, 0.3419], ["Ga", 0.0071, 0.4907, 0.9996], ["Ga", 0.1665, 0.8297, 0.9996], ["Ga", 0.0023, 0.9963, 0.9987], ["Ga", 0.1679, 0.3315, 0.9943], ["Ga", 0.3296, 0.6745, 0.0001], ["Ga", 0.344, 0.1727, 0.0003], ["Ga", 0.5047, 0.5033, 0.0011], ["Ga", 0.6653, 0.8295, 1.0], ["Ga", 0.4985, 0.991, 0.9983], ["Ga", 0.6468, 0.3221, 0.0018], ["Ga", 0.8317, 0.6638, 0.9991], ["Ga", 0.8236, 0.1597, 0.0057], ["N", 0.1588, 0.6619, 0.0148], ["N", 0.3349, 0.9988, 0.0121], ["N", 0.1688, 0.1635, 0.0123], ["N", 0.332, 0.5024, 0.0105], ["N", 0.5015, 0.8304, 0.0151], ["N", 0.4961, 0.3382, 0.0177], ["N", 0.671, 0.6684, 0.0143], ["N", 0.8351, 0.9979, 0.0129], ["N", 0.6608, 0.1654, 0.0151], ["N", 0.8306, 0.4904, 0.0097], ["N", 0.9985, 0.8301, 0.0142], ["N", 0.9975, 0.3211, 0.0138], ["Ga", 0.1659, 0.6669, 0.0558], ["Ga", 0.3337, 0.9999, 0.0546], ["Ga", 0.167, 0.1664, 0.0542], ["Ga", 0.3328, 0.5, 0.0539], ["Ga", 0.5003, 0.8332, 0.0557], ["Ga", 0.4989, 0.3339, 0.0575], ["Ga", 0.6675, 0.667, 0.0555], ["Ga", 0.834, 0.9982, 0.0555], ["Ga", 0.6647, 0.1663, 0.0564], ["Ga", 0.8334, 0.4992, 0.0542], ["Ga", 0.9999, 0.8332, 0.0551], ["Ga", 0.0014, 0.3325, 0.0556], ["N", 0.0, 0.5, 0.0691], ["N", 0.1667, 0.8333, 0.0691], ["N", 0.0, 0.0, 0.0691], ["N", 0.1667, 0.3333, 0.0691], ["N", 0.3333, 0.6667, 0.0691], ["N", 0.3333, 0.1667, 0.0691], ["N", 0.5, 0.5, 0.0691], ["N", 0.6667, 0.8333, 0.0691], ["N", 0.5, 0.0, 0.0691], ["N", 0.6667, 0.3333, 0.0691], ["N", 0.8333, 0.6667, 0.0691], ["N", 0.8333, 0.1667, 0.0691], ["Ga", 0.0, 0.5, 0.1109], ["Ga", 0.1667, 0.8333, 0.1109], ["Ga", 0.0, 0.0, 0.1109], ["Ga", 0.1667, 0.3333, 0.1109], ["Ga", 0.3333, 0.6667, 0.1109], ["Ga", 0.3333, 0.1667, 0.1109], ["Ga", 0.5, 0.5, 0.1109], ["Ga", 0.6667, 0.8333, 0.1109], ["Ga", 0.5, 0.0, 0.1109], ["Ga", 0.6667, 0.3333, 0.1109], ["Ga", 0.8333, 0.6667, 0.1109], ["Ga", 0.8333, 0.1667, 0.1109], ["N", 0.1667, 0.6667, 0.1246], ["N", 0.3333, 1.0, 0.1246], ["N", 0.1667, 0.1667, 0.1246], ["N", 0.3333, 0.5, 0.1246], ["N", 0.5, 0.8333, 0.1246], ["N", 0.5, 0.3333, 0.1246], ["N", 0.6667, 0.6667, 0.1246], ["N", 0.8333, 1.0, 0.1246], ["N", 0.6667, 0.1667, 0.1246], ["N", 0.8333, 0.5, 0.1246], ["N", 0.0, 0.8333, 0.1246], ["N", 1.0, 0.3333, 0.1246], ["Ga", 0.1667, 0.6667, 0.1664], ["Ga", 0.3333, 1.0, 0.1664], ["Ga", 0.1667, 0.1667, 0.1664], ["Ga", 0.3333, 0.5, 0.1664], ["Ga", 0.5, 0.8333, 0.1664], ["Ga", 0.5, 0.3333, 0.1664], ["Ga", 0.6667, 0.6667, 0.1664], ["Ga", 0.8333, 1.0, 0.1664], ["Ga", 0.6667, 0.1667, 0.1664], ["Ga", 0.8333, 0.5, 0.1664], ["Ga", 0.0, 0.8333, 0.1664], ["Ga", 1.0, 0.3333, 0.1664], ["N", 0.0, 0.5, 0.1801], ["N", 0.1667, 0.8333, 0.1801], ["N", 0.0, 0.0, 0.1801], ["N", 0.1667, 0.3333, 0.1801], ["N", 0.3333, 0.6667, 0.1801], ["N", 0.3333, 0.1667, 0.1801], ["N", 0.5, 0.5, 0.1801], ["N", 0.6667, 0.8333, 0.1801], ["N", 0.5, 0.0, 0.1801], ["N", 0.6667, 0.3333, 0.1801], ["N", 0.8333, 0.6667, 0.1801], ["N", 0.8333, 0.1667, 0.1801], ["Ga", 0.0, 0.5, 0.2218], ["Ga", 0.1667, 0.8333, 0.2218], ["Ga", 0.0, 0.0, 0.2218], ["Ga", 0.1667, 0.3333, 0.2218], ["Ga", 0.3333, 0.6667, 0.2218], ["Ga", 0.3333, 0.1667, 0.2218], ["Ga", 0.5, 0.5, 0.2218], ["Ga", 0.6667, 0.8333, 0.2218], ["Ga", 0.5, 0.0, 0.2218], ["Ga", 0.6667, 0.3333, 0.2218], ["Ga", 0.8333, 0.6667, 0.2218], ["Ga", 0.8333, 0.1667, 0.2218], ["N", 0.1667, 0.6667, 0.2355], ["N", 0.3333, 1.0, 0.2355], ["N", 0.1667, 0.1667, 0.2355], ["N", 0.3333, 0.5, 0.2355], ["N", 0.5, 0.8333, 0.2355], ["N", 0.5, 0.3333, 0.2355], ["N", 0.6667, 0.6667, 0.2355], ["N", 0.8333, 1.0, 0.2355], ["N", 0.6667, 0.1667, 0.2355], ["N", 0.8333, 0.5, 0.2355], ["N", 0.0, 0.8333, 0.2355], ["N", 1.0, 0.3333, 0.2355], ["H", 0.3333, 1.0, 0.2573], ["H", 0.1667, 0.1667, 0.2573], ["H", 0.3333, 0.5, 0.2573], ["H", 0.5, 0.8333, 0.2573], ["H", 0.6667, 0.6667, 0.2573], ["H", 0.6667, 0.1667, 0.2573], ["H", 0.8333, 0.5, 0.2573], ["H", 0.0, 0.8333, 0.2573], ["H", 1.0, 0.3333, 0.2573], ["O", 0.0903, 0.432, 0.6917], ["Si", 0.2274, 0.322, 0.8146], ["Si", 0.1511, 0.9817, 0.6988], ["O", 0.7437, 0.8978, 0.769], ["O", 0.0352, 0.9932, 0.8675], ["O", 0.1151, 0.3587, 0.7996], ["O", 0.5498, 0.8454, 0.682], ["O", 0.7208, 0.0304, 0.9203], ["O", 0.3343, 0.799, 0.6491], ["O", 0.284, 0.8864, 0.9145], ["O", 0.802, 0.1797, 0.6389], ["O", 0.5399, 0.2128, 0.8848], ["O", 0.5161, 0.1618, 0.8291], ["O", 0.8966, 0.5298, 0.8386], ["N", 0.3412, 0.9113, 0.8133], ["O", 0.3613, 0.2391, 0.7403], ["N", 0.0049, 0.8079, 0.9134], ["O", 0.0004, 0.3449, 0.9189], ["P", 0.9885, 0.8261, 0.9485], ["O", 0.803, 0.8945, 0.6789], ["Si", 0.2578, 0.3123, 0.9279], ["O", 0.3601, 0.1877, 0.6376], ["O", 0.7067, 0.4896, 0.8783], ["O", 0.0879, 0.5089, 0.6357], ["Si", 0.3805, 0.218, 0.7744], ["O", 0.1591, 0.6315, 0.8263], ["P", 0.669, 0.1835, 0.6478], ["Si", 0.2978, 0.2799, 0.7129], ["Si", 0.9317, 0.8543, 0.8847], ["O", 0.5967, 0.6432, 0.676], ["O", 0.2709, 0.4059, 0.7222], ["O", 0.0089, 0.8638, 0.6839], ["Si", 0.309, 0.7495, 0.8132], ["Si", 0.6649, 0.4968, 0.7864], ["Si", 0.0425, 0.8423, 0.7547], ["O", 0.663, 0.6272, 0.7726], ["O", 0.267, 0.9533, 0.6834], ["Si", 0.0557, 0.0791, 0.7851], ["O", 0.7886, 0.47, 0.7768], ["O", 0.1757, 0.257, 0.8466], ["O", 0.1721, 0.1375, 0.6985], ["Si", 0.1313, 0.4798, 0.9336], ["O", 0.3284, 0.7911, 0.97], ["N", 0.9181, 0.091, 0.8033], ["O", 0.2908, 0.6806, 0.7812], ["Si", 0.9766, 0.2379, 0.7822], ["O", 0.6672, 0.3094, 0.6343], ["O", 0.5387, 0.4689, 0.6393], ["Si", 0.575, 0.7862, 0.8454], ["O", 0.8176, 0.8861, 0.8983], ["O", 0.9742, 0.9775, 0.6365], ["O", 0.4918, 0.2285, 0.9698], ["O", 0.1077, 0.4661, 0.9683], ["Si", 0.7365, 0.974, 0.7989], ["O", 0.1267, 0.8288, 0.6352], ["P", 0.4842, 0.0401, 0.8049], ["O", 0.6282, 0.906, 0.8699], ["O", 0.5121, 0.3664, 0.7852], ["Si", 0.5312, 0.358, 0.9471], ["O", 0.4232, 0.7358, 0.833], ["Si", 0.7379, 0.7677, 0.7531], ["Si", 0.7516, 0.3773, 0.692], ["Si", 0.3215, 0.787, 0.9351], ["O", 0.1706, 0.2091, 0.9016], ["O", 0.8648, 0.738, 0.8595], ["O", 0.122, 0.8355, 0.9612], ["Si", 0.7635, 0.9944, 0.8902], ["O", 0.6721, 0.5364, 0.8232], ["O", 0.2898, 0.1043, 0.8643], ["Si", 0.7925, 0.5776, 0.851], ["O", 0.2664, 0.4642, 0.9251], ["O", 0.1121, 0.6735, 0.6798], ["O", 0.2631, 0.3615, 0.6369], ["O", 0.6462, 0.752, 0.7252], ["Si", 0.1704, 0.1461, 0.8701], ["O", 0.3416, 0.596, 0.679], ["Si", 0.902, 0.856, 0.6594], ["O", 0.7888, 0.3712, 0.7256], ["Si", 0.863, 0.403, 0.7565], ["O", 0.6637, 0.208, 0.6805], ["O", 0.5661, 0.4937, 0.9655], ["O", 0.3786, 0.4676, 0.8171], ["Si", 0.2077, 0.8175, 0.6624], ["O", 0.8024, 0.3263, 0.8889], ["O", 0.0417, 0.1722, 0.7582], ["Si", 0.1757, 0.6447, 0.7567], ["O", 0.473, 0.8137, 0.926], ["P", 0.6669, 0.5648, 0.6626], ["O", 0.5588, 0.6356, 0.8569], ["O", 0.5422, 0.0463, 0.6378], ["Si", 0.2423, 0.5195, 0.7063], ["N", 0.2352, 0.1936, 0.7945], ["O", 0.0412, 0.4293, 0.8651], ["O", 0.8826, 0.4358, 0.671], ["Si", 0.6137, 0.9232, 0.9439], ["O", 0.5964, 0.0294, 0.9651], ["N", 0.7999, 0.687, 0.6436], ["Si", 0.0469, 0.5129, 0.6686], ["O", 0.665, 0.832, 0.9614], ["O", 0.6957, 0.8447, 0.8216], ["Si", 0.4514, 0.1986, 0.8564], ["Si", 0.9351, 0.3069, 0.887], ["O", 0.8608, 0.6918, 0.9596], ["O", 0.3979, 0.3415, 0.685], ["Si", 0.6545, 0.7924, 0.6925], ["Si", 0.6766, 0.35, 0.896], ["O", 0.2022, 0.2626, 0.9602], ["O", 0.4099, 0.3257, 0.9243], ["O", 0.9834, 0.9567, 0.9583], ["N", 0.6816, 0.4762, 0.6859], ["O", 0.0306, 0.4961, 0.7558], ["Si", 0.0506, 0.5691, 0.8513], ["O", 0.2551, 0.6401, 0.7279], ["O", 0.4447, 0.1131, 0.7783], ["O", 0.1491, 0.9529, 0.7324], ["O", 0.0384, 0.9263, 0.7828], ["O", 0.8826, 0.7731, 0.7432], ["Si", 0.5052, 0.4969, 0.8381], ["Si", 0.3752, 0.3274, 0.6511], ["O", 0.6666, 0.3779, 0.9294], ["O", 0.8542, 0.2669, 0.7719], ["N", 0.1647, 0.641, 0.9244], ["O", 0.1069, 0.744, 0.7608], ["O", 0.0882, 0.6953, 0.8739], ["O", 0.4659, 0.3527, 0.8525], ["Si", 0.4297, 0.7362, 0.6605], ["Si", 0.1294, 0.7551, 0.9058], ["O", 0.8837, 0.1466, 0.8777], ["O", 0.4853, 0.7086, 0.6298], ["N", 0.6202, 0.0303, 0.8001]]}, "definitions": "The barrier for holes is the channel's valence edge less the insulator's, and that for electrons is the insulator's conduction edge less the channel's. By our own rule, the glass's valence edge passes over one filled level for every 20 anions, which in oxides usually puts it 0.2 to 0.7 eV under the highest, and with nitrogen can put it further. Its conduction edge passes over up to as many empty levels that are spread over fewer than ten atoms.", "run_times": ["r²SCAN and HSE06 on the channel's crystal (4 atoms): 11 s on 16 vCPUs (Intel Xeon).", "melt, quench and vibrations of the glass with PET-MAD, 6 runs (118 atoms): 2,451 to 3,202 s each on 4 vCPUs (AMD EPYC).", "r²SCAN relaxation of the glass in the DFT code, 5 runs (118 atoms): 135 to 715 s each on 16 vCPUs (AMD EPYC, Intel Xeon).", "levels of the glass in the DFT code, once with HSE06 and twice with dielectric-dependent PBE0, 5 runs (118 atoms): 357 to 1,189 s each on 16 vCPUs (AMD EPYC, Intel Xeon).", "r²SCAN relaxation of the glass in the DFT code, with no result: 418 s on 16 vCPUs (Intel Xeon).", "melt and quench of the insulator on the channel with PET-MAD, 10 runs (298 atoms): 1,027 to 4,419 s each on 16 vCPUs (AMD EPYC, Intel Xeon).", "r²SCAN relaxation of the stack in the DFT code, 10 runs (388 atoms): 448 to 1,323 s each on 16 vCPUs (AMD EPYC, Intel Xeon)."]}